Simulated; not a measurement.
{"formula": "Tm2CdS4", "space_group": "Fd-3m", "property": "cell", "units": {"volume": "Å³ per atom", "a": "Å"}, "notes": ["A calculated cell leaves out zero-point and thermal expansion, unless its method names them.", "The starting structure is a calculated one from the Materials Project, with 14 atoms in the primitive cell.", "Our PAW files hold the 4f electrons of Tm in the core, as those of a trivalent ion, so its 4f moments and levels are left out unless a method treats that shell by name.", "A method without structure_from relaxed the crystal itself. Its time sums all of its runs on this crystal, with any search of magnetic orders. A method with structure_from starts from that ground state, whose runs its time leaves out, and so does one with relaxed_again_from, which then relaxes the crystal by its own method. Runs on elements and free atoms, which many crystals share, are mostly left out too. Machines differ, so like runs' times can differ severalfold. K-points are counted before symmetry."], "calculated": {"the local density approximation": [{"method": "LDA", "program": "our DFT code", "values": {"volume": 23.11, "a": 10.898}, "vCPU_hours": 0.054, "longest_run": "Our DFT code, LDA relaxation (14 atoms, 4×4×4 k-mesh, 5 steps): 15 s on 4 vCPUs (AMD EPYC)"}], "GGAs": [{"method": "AM05", "program": "VASP 6.6.1", "values": {"volume": 24.05, "a": 11.044}}, {"method": "BLYP", "program": "our DFT code", "values": {"volume": 26.13, "a": 11.353}, "vCPU_hours": 0.06, "longest_run": "Our DFT code, BLYP relaxation (14 atoms, 3×3×3 k-mesh, 8 steps): 24 s on 4 vCPUs (AMD EPYC)"}, {"method": "PBE", "program": "VASP 6.6.1", "values": {"volume": 24.97, "a": 11.183}}, {"method": "PBE", "program": "our DFT code", "values": {"volume": 24.94, "a": 11.178}, "vCPU_hours": 0.051, "longest_run": "Our DFT code, PBE relaxation (14 atoms, 3×3×3 k-mesh, 7 steps): 15 s on 4 vCPUs (AMD EPYC)"}, {"method": "PBEsol", "program": "our DFT code", "values": {"volume": 23.87, "a": 11.015}, "vCPU_hours": 0.046, "longest_run": "Our DFT code, PBEsol relaxation (14 atoms, 3×3×3 k-mesh, 5 steps): 15 s on 4 vCPUs (AMD EPYC)"}, {"method": "PBEsol", "program": "VASP 6.6.1", "values": {"volume": 23.88, "a": 11.017}}, {"method": "revPBE", "program": "our DFT code", "values": {"volume": 25.57, "a": 11.271}, "vCPU_hours": 0.052, "longest_run": "Our DFT code, revPBE relaxation (14 atoms, 3×3×3 k-mesh, 8 steps): 18 s on 4 vCPUs (AMD EPYC)"}, {"method": "RPBE", "program": "our DFT code", "values": {"volume": 25.8, "a": 11.306}, "vCPU_hours": 0.061, "longest_run": "Our DFT code, RPBE relaxation (14 atoms, 3×3×3 k-mesh, 8 steps): 24 s on 4 vCPUs (AMD EPYC)"}], "GGAs with dispersion forces": [{"method": "BEEF-vdW", "program": "VASP 6.6.1", "values": {"volume": 25.24, "a": 11.223}}, {"method": "optB86b-vdW", "program": "VASP 6.6.1", "values": {"volume": 24.37, "a": 11.092}}, {"method": "optB88-vdW", "program": "VASP 6.6.1", "values": {"volume": 24.7, "a": 11.142}}, {"method": "PBE+D3", "program": "our DFT code", "values": {"volume": 24.13, "a": 11.056}, "vCPU_hours": 0.043, "longest_run": "Our DFT code, PBE+D3 single point (14 atoms, 3×3×3 k-mesh, spin-polarised): 9 s on 4 vCPUs (AMD EPYC)"}, {"method": "rev-vdW-DF2", "program": "VASP 6.6.1", "values": {"volume": 24.42, "a": 11.1}}, {"method": "revPBE+D3", "program": "our DFT code", "values": {"volume": 23.93, "a": 11.024}, "vCPU_hours": 0.056, "longest_run": "Our DFT code, revPBE+D3 relaxation (14 atoms, 3×3×3 k-mesh, 7 steps): 20 s on 4 vCPUs (AMD EPYC)"}, {"method": "rVV10", "program": "VASP 6.6.1", "values": {"volume": 25.14, "a": 11.208}}, {"method": "vdW-DF-cx", "program": "VASP 6.6.1", "values": {"volume": 24.09, "a": 11.05}}, {"method": "vdW-DF2", "program": "VASP 6.6.1", "values": {"volume": 26.45, "a": 11.398}}, {"method": "vdW-DF3-opt2", "program": "VASP 6.6.1", "values": {"volume": 24.28, "a": 11.079}}], "meta-GGAs": [{"method": "LAK", "program": "VASP 6.6.1", "values": {"volume": 25.22, "a": 11.219}}, {"method": "MS2", "program": "VASP 6.6.1", "values": {"volume": 24.32, "a": 11.085}}, {"method": "OFR2", "program": "VASP 6.6.1", "values": {"volume": 24.0, "a": 11.035}}, {"method": "revTPSS", "program": "VASP 6.6.1", "values": {"volume": 24.62, "a": 11.129}}, {"method": "r²SCAN", "program": "our DFT code", "values": {"volume": 24.51, "a": 11.113}, "vCPU_hours": 0.062, "longest_run": "Our DFT code, r²SCAN single point with band energies (14 atoms, 3×3×3 k-mesh, bands at 20 k-points): 11 s on 4 vCPUs (AMD EPYC)"}, {"method": "r²SCAN", "program": "VASP 6.6.1", "values": {"volume": 24.49, "a": 11.11}}, {"method": "r²SCAN+D3", "program": "our DFT code", "values": {"volume": 24.17, "a": 11.062}, "vCPU_hours": 0.059, "longest_run": "Our DFT code, r²SCAN+D3 single point (14 atoms, 3×3×3 k-mesh, spin-polarised): 13 s on 4 vCPUs (AMD EPYC)"}, {"method": "r²SCAN+D4", "program": "our DFT code", "values": {"volume": 24.28, "a": 11.079}, "vCPU_hours": 0.059, "longest_run": "Our DFT code, r²SCAN+D4 single point (14 atoms, 3×3×3 k-mesh, spin-polarised): 14 s on 4 vCPUs (Intel Xeon)"}, {"method": "r²SCAN+rVV10", "program": "our DFT code", "values": {"volume": 24.21, "a": 11.067}, "vCPU_hours": 0.058, "longest_run": "Our DFT code, r²SCAN+rVV10 single point (14 atoms, 3×3×3 k-mesh, spin-polarised): 13 s on 4 vCPUs (AMD EPYC)"}, {"method": "SCAN", "program": "VASP 6.6.1", "values": {"volume": 24.25, "a": 11.074}}], "hybrid functionals": [{"method": "B3LYP", "program": "our DFT code", "values": {"volume": 25.49, "a": 11.259}, "vCPU_hours": 0.49, "longest_run": "Our DFT code, B3LYP relaxation (14 atoms, 16 k-points, 5 steps): 68 s on 16 vCPUs (AMD EPYC)"}, {"method": "HSE06", "program": "our DFT code", "values": {"volume": 24.62, "a": 11.13}, "vCPU_hours": 0.68, "longest_run": "Our DFT code, HSE06 relaxation (14 atoms, 16 k-points, 3 steps): 1.9 min on 16 vCPUs (AMD EPYC)"}, {"method": "HSE06+D3", "program": "our DFT code", "values": {"volume": 23.66, "a": 10.983}, "vCPU_hours": 0.55, "longest_run": "Our DFT code, HSE06+D3 relaxation (14 atoms, 16 k-points, 5 steps): 81 s on 16 vCPUs (AMD EPYC)"}, {"method": "HSEsol", "program": "our DFT code", "values": {"volume": 23.85, "a": 11.013}, "vCPU_hours": 0.6, "longest_run": "Our DFT code, HSEsol relaxation (14 atoms, 16 k-points, 5 steps): 63 s on 16 vCPUs (AMD EPYC)"}, {"method": "PBE0", "program": "our DFT code", "values": {"volume": 24.58, "a": 11.123}, "vCPU_hours": 0.68, "longest_run": "Our DFT code, PBE0 relaxation (14 atoms, 16 k-points, 3 steps): 1.9 min on 16 vCPUs (Intel Xeon)"}, {"method": "r²SCAN0", "program": "our DFT code", "values": {"volume": 24.37, "a": 11.092}, "vCPU_hours": 0.47, "longest_run": "Our DFT code, r²SCAN0 relaxation (14 atoms, 16 k-points, 4 steps): 54 s on 16 vCPUs (AMD EPYC)"}, {"method": "r²SCANh", "program": "our DFT code", "values": {"volume": 24.43, "a": 11.102}, "vCPU_hours": 0.53, "longest_run": "Our DFT code, r²SCANh relaxation (14 atoms, 16 k-points, 4 steps): 67 s on 16 vCPUs (AMD EPYC)"}]}, "without_a_value": [{"methods": ["HSE06 in VASP"], "why": "Our set-up doesn't run it."}, {"methods": ["r²SCAN in ABINIT"], "why": "Our set-up doesn't run it."}, {"methods": ["r²SCAN-L in VASP"], "why": "Our set-up doesn't run it."}]}